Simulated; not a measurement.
{"property": "core-level binding energies and their shifts (XPS)", "surface": "bare Pt(111)", "species": "aniline (aniline), adsorbed whole. 6 of its C are each bonded to 1 Pt of the surface.", "structure_from": "r²SCAN+rVV10 in our DFT code relaxed it, after a search with a learned potential. It's the lowest structure found in which the adsorbate stays whole, and its reactions, which may lead lower, weren't searched for. In that functional it lies at -2.67 eV from the clean slab and the free adsorbate.", "series": ["Core levels after adsorption of aniline on the close-packed faces of bare metals, changing the metal"], "slab": "The slab was cut from the bulk crystal, with 4 atomic layers. The lowest 2 are held at the bulk's places. Here its cell has 64 Pt, N, 6 C and 7 H in all, on 1.07 nm², which makes 0.94 of the added species per nm².", "definition": "A binding energy is the energy that takes one electron out of that atom's core shell, with the other electrons relaxed and the nuclei held, as in the main line of an X-ray photoelectron spectrum (XPS). It counts from the Fermi level. For a shift from a gas, the clean face's work function is added. A shift is this line less the other, so that a positive one is a higher binding energy. Its initial-state part is the change in the depth of the shell's Kohn–Sham level without a hole, and its final-state part is the rest, which is negative where the hole is better screened. Satellites, multiplets and vibrations are left out.", "method": "Plane-wave PAW DFT in VASP 6.6.1, in r²SCAN, RPBE and PBEsol, all on that one structure, with a cutoff of 450 eV, real-space projectors, Gaussian smearing of 0.15 eV, a Γ-centred 3×3 mesh, and the Coulomb kernel cut off across the vacuum. The PAW files are Pt, N_GW, C and H. Each energy is the difference of two self-consistent total energies, with and without the hole (ΔSCF). The hole is spherical and has no spin, and the rest of the core is frozen. The runs have no spin. The electron goes to the Fermi level. Our own classical correction, for a charge and its mirror image with the calculated dipole, takes out the repulsion of the hole's periodic images. Charges are Bader's, from critic2, and count the hole's own. They're only a rough guide to a shift, since a hole makes its atom's basin swell, and the border between two atoms of one element moves easily. So a species' gain of Bader electrons overstates what the hole draws from the slab, most of all where its atom is bonded to the surface. A bond here is a distance within about 0.4 Å of the sum of two covalent radii.", "scale": "The calculation gives only differences, so each functional is made to match one measured line of each element, which no shift depends on: C 1s at 290.84 eV in CH4 gas (as given by Wang and Chong, 2025); N 1s at 405.52 eV in NH3 gas (as given by Jana and Herbert, 2023); Pt 4f7/2 at 71.07 eV from the Fermi level in platinum (as given by NIST Technical Note 1289).", "known_errors": "Our lab check was on faces of metals, clean and with atoms or small molecules. r²SCAN missed 19 measured shifts of the substrate's own top atoms by 0.07 eV on average, or 20% of their mean size (RPBE by 0.06 eV and PBEsol by 0.06 eV), and by 0.1 at most, and had the right sign in 15 of the 15 of 0.2 eV or more. It missed 34 binding energies by 0.20 eV on average, or 0.05% (RPBE by 0.26 eV and PBEsol by 0.27 eV), and by 0.7 at most. In a change of those from one species or surface to another it missed by 0.29 eV, or 23% of the changes' mean size. That met our own marks. It had no case like this one, with such a species on this sort of substrate, so these values' errors may be larger. On the molecules by which we chose the PAW files, r²SCAN's shifts differed on average from those of all-electron PySCF, whose whole core relaxes, by 0.05 eV for C (1%; 10 molecules; 0.03 eV in the final-state part alone), 0.04 eV for N (1%; 8 molecules; 0.02 eV in the final-state part alone) and 0.03 eV for Pt (2%; 3 molecules; 0.05 eV in the final-state part alone). In tests on Al, Cu or Ru, a line moved by 0.02 eV on average and 0.07 at most with the holes twice as far apart, at the same coverage (6 holes, in PBEsol); by 0.01 eV on average and 0.02 at most with a finer k-mesh (6 holes, in PBEsol); by 0.04 eV on average and 0.14 at most with a cutoff of 600 eV and exact projectors (6 holes, in r²SCAN). At the top of a tall species the holes' distance moved one by 0.11 eV. No thicker slab of a metal was tested. No shift of a surface species from a free molecule was checked against measurements, and such a one also has the error of the face's vacuum level. The lines are for this coverage, and include the field of the species in the other cells. In three PBEsol tests outside metals, a quarter of the coverage moved a line by 0.14 to 0.37 eV, or 14 to 27% of the species' change to the vacuum level. A line also depends on its structure: bonds 0.02 Å shorter moved one molecule's Hf 4f by 0.22 eV.", "substrate": {"about": "Its own lines are of a hole in a supercell of 64 atoms of the bulk crystal, at the slab's calculated lattice. The scales' crystals have lattices of their own, so even a pure metal's line can differ a little from the one that sets its scale.", "binding_energy_eV": {"Pt 4f7/2": {"r²SCAN": 71.06, "RPBE": 71.06, "PBEsol": 71.06}}, "clean_face's_work_function_eV": {"r²SCAN": 5.79, "RPBE": 5.53, "PBEsol": 5.84}, "work_function_with_the_species_in_r²SCAN_eV": 4.24}, "lines": [{"line": "C 1s", "atom": "C1", "which_is": "C in aniline, bonded to H and 2 C, and to Pt of the surface", "atoms_like_it_with_itself": 5, "bond_lengths_ang": {"H": [1.09], "C": [1.47, 1.48], "surface Pt": [2.14]}, "height_over_the_clean_face's_outermost_heavy_atom_ang": 2.1, "binding_energy_eV": {"r²SCAN": 284.45, "RPBE": 284.47, "PBEsol": 284.54}, "shifts": [{"from": "free aniline's C bonded to H and 2 C (the one at 289.86 eV in r²SCAN, 1.39 and 1.40 Å from its heavy neighbours)", "eV": {"r²SCAN": 0.37, "RPBE": 0.22, "PBEsol": 0.41}, "initial-state_part_in_r²SCAN_eV": 3.0, "final-state_part_in_r²SCAN_eV": -2.63}], "in_r²SCAN": {"bader_charge_without_and_with_the_hole_e": [-0.01, -1.07], "species'_gain_of_bader_electrons_with_the_hole": 0.88, "range_of_the_like_atoms'_initial-state_shifts_from_this_one_eV": [-0.01, 0.16], "correction_for_the_hole's_images_already_included_eV": -0.01}}, {"line": "N 1s", "atom": "N2", "which_is": "N in aniline, bonded to 2 H and C", "atoms_like_it_with_itself": 1, "bond_lengths_ang": {"H": [1.01, 1.01], "C": [1.35]}, "height_over_the_clean_face's_outermost_heavy_atom_ang": 2.9, "binding_energy_eV": {"r²SCAN": 399.33, "RPBE": 399.3, "PBEsol": 399.27}, "shifts": [{"from": "free aniline's N bonded to 2 H and C", "eV": {"r²SCAN": -0.16, "RPBE": -0.37, "PBEsol": -0.21}, "initial-state_part_in_r²SCAN_eV": 2.52, "final-state_part_in_r²SCAN_eV": -2.68}], "in_r²SCAN": {"bader_charge_without_and_with_the_hole_e": [-1.3, -1.32], "species'_gain_of_bader_electrons_with_the_hole": 0.67, "correction_for_the_hole's_images_already_included_eV": -0.02}}, {"line": "C 1s", "atom": "C3", "which_is": "C in aniline, bonded to N and 2 C, and to Pt of the surface", "atoms_like_it_with_itself": 1, "bond_lengths_ang": {"N": [1.35], "C": [1.44, 1.47], "surface Pt": [2.48]}, "height_over_the_clean_face's_outermost_heavy_atom_ang": 2.3, "binding_energy_eV": {"r²SCAN": 285.54, "RPBE": 285.47, "PBEsol": 285.59}, "shifts": [{"from": "free aniline's C bonded to N and 2 C", "eV": {"r²SCAN": -0.01, "RPBE": -0.19, "PBEsol": 0.03}, "initial-state_part_in_r²SCAN_eV": 3.22, "final-state_part_in_r²SCAN_eV": -3.23}], "in_r²SCAN": {"bader_charge_without_and_with_the_hole_e": [0.47, -0.72], "species'_gain_of_bader_electrons_with_the_hole": 0.92, "correction_for_the_hole's_images_already_included_eV": 0.0}}, {"line": "Pt 4f7/2", "atom": "Pt4", "which_is": "surface Pt bonded to 9 Pt, and to 2 C of the species", "atoms_like_it_with_itself": 2, "bond_lengths_ang": {"Pt": "2.71 to 3.03", "species C": [2.14, 2.48]}, "height_over_the_clean_face's_outermost_heavy_atom_ang": 0.1, "binding_energy_eV": {"r²SCAN": 71.54, "RPBE": 71.48, "PBEsol": 71.46}, "shifts": [{"from": "the substrate's own line", "eV": {"r²SCAN": 0.48, "RPBE": 0.42, "PBEsol": 0.4}, "initial-state_part_in_r²SCAN_eV": 0.18, "final-state_part_in_r²SCAN_eV": 0.3}], "in_r²SCAN": {"bader_charge_without_and_with_the_hole_e": [0.03, 0.07], "range_of_the_like_atoms'_initial-state_shifts_from_this_one_eV": [0.0, 0.14], "correction_for_the_hole's_images_already_included_eV": 0.0}}, {"line": "Pt 4f7/2", "atom": "Pt5", "which_is": "surface Pt bonded to 9 Pt, and to C of the species", "atoms_like_it_with_itself": 2, "bond_lengths_ang": {"Pt": "2.78 to 2.91", "species C": [2.15]}, "height_over_the_clean_face's_outermost_heavy_atom_ang": 0.2, "binding_energy_eV": {"r²SCAN": 71.32, "RPBE": 71.26, "PBEsol": 71.24}, "shifts": [{"from": "the substrate's own line", "eV": {"r²SCAN": 0.26, "RPBE": 0.2, "PBEsol": 0.18}, "initial-state_part_in_r²SCAN_eV": -0.12, "final-state_part_in_r²SCAN_eV": 0.38}], "in_r²SCAN": {"bader_charge_without_and_with_the_hole_e": [0.04, 0.09], "range_of_the_like_atoms'_initial-state_shifts_from_this_one_eV": [0.0, 0.09], "correction_for_the_hole's_images_already_included_eV": 0.0}}], "agreement_of_the_functionals": {"shifts_whose_sign_they_agree_on": 4, "shifts_whose_sign_they_disagree_on": 0, "other_shifts_within_0.1_eV_of_zero_in_one_or_more": 1, "their_mean_span": "0.16 eV, or 61% of the shifts' mean size"}, "clean_face's_top_atoms'_binding_energies_in_r²SCAN_eV": ["Pt bonded to 9 Pt, 0.0 Å deep: 70.72", "Pt bonded to 12 Pt, 2.3 Å deep: 71.01"], "structure": {"about": "In Å, with z along the outward normal. The atoms with lines are numbered, and the rest of the species and the slab's nearest atoms follow.", "cell_ang": [[11.102, 0.0, 0.0], [-5.551, 9.615, 0.0], [0.0, 0.0, 20.0]], "atoms": ["C1 0.00 0.00 0.00", "N2 -2.30 -0.04 0.74", "C3 -1.26 -0.72 0.21", "Pt4 -1.60 -1.63 -2.07", "Pt5 -0.12 -3.97 -1.94", "C 1.19 -0.87 0.01", "C 1.11 -2.29 0.02", "C -0.16 -3.01 -0.03", "C -1.36 -2.14 0.00", "H -3.22 -0.47 0.66", "H -2.32 0.96 0.58", "H 0.10 0.90 0.61", "H 2.12 -0.40 0.32", "H 1.99 -2.85 0.34", "H -0.23 -3.89 0.62", "H -2.27 -2.61 0.36", "Pt -0.10 0.77 -1.99", "Pt 1.43 -1.61 -2.03", "Pt -4.31 -1.60 -2.14", "Pt -2.93 -4.05 -2.16", "Pt -2.87 -0.81 -4.40", "Pt -1.48 -6.39 -2.12", "Pt -1.49 -3.20 -4.39", "Pt 1.29 -6.39 -2.12", "Pt -2.93 0.84 -2.18", "Pt -0.10 -0.82 -4.36", "Pt -2.80 -8.76 -2.16", "Pt 2.73 -4.06 -2.15", "Pt -0.10 -5.54 -4.36", "Pt 1.28 -3.18 -4.36", "Pt -6.97 -1.60 -2.14"]}, "run_times": ["the ground state of a slab in VASP, in PBEsol and then RPBE and then r²SCAN (78 atoms): 1,868 s on 16 vCPUs (Intel Xeon).", "a core hole of a slab in VASP, in PBEsol and then RPBE and then r²SCAN, 5 runs (78 atoms): 1,136 to 1,878 s each on 16 vCPUs (AMD EPYC, Intel Xeon)."]}